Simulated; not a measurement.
{"formula": "LaNiPtSn2", "space_group": "P2_1/m", "property": "Mössbauer parameters", "of": {"nucleus": "119Sn"}, "method": {"name": "r²SCAN", "program": "dft", "known_error": "In our tests its isomer shifts missed 27 measured ones by 0.12 mm/s on average, and its splittings were typically a quarter off, and too large for tin(II)."}, "notes": ["The parameters are for atoms at rest. Velocities are for the γ ray of 23.87 keV. The splitting has the sign of eQVzz, for the excited level's tabulated quadrupole moment Q of −132 mb (Stone, IAEA, INDC(NDS)-0833, 2021). A site's number counts its element's sites in the structure's order.", "The isomer shift is against CaSnO₃ or SnO₂, from the density at the nucleus by a straight line that is fitted to the measured shifts of 27 sites. How well it ranks similar crystals hasn't been tested.", "Spin–orbit coupling is left out, which can move the gradients at and beside Pt and Sn. In our tests it moved some heavy elements' by next to nothing, and Bi's in Bi₂Se₃ by over half.", "Where the asymmetry is near 1, the signs and Vzz's axis say little."], "structure": {"cell": {"a": 4.581, "b": 4.5, "c": 10.478, "beta": 92.71}, "sites": [["La", "2e", 0.2242, 0.25, 0.2368], ["Ni", "2e", 0.825, 0.25, 0.0023], ["Pt", "2e", 0.2649, 0.25, 0.638], ["Sn", "2e", 0.3032, 0.25, 0.8936], ["Sn", "2e", 0.751, 0.25, 0.5013]], "relaxed_in": "r²SCAN", "starting_structure": "a calculated one from the Open Quantum Materials Database"}, "values": {"sites": {"Sn1": {"isomer_shift_mm_per_s": 1.66, "quadrupole_splitting_mm_per_s": -0.62, "Vzz_1e21_V_per_m2": 6.76, "asymmetry": 0.82, "Vzz_axis": "at 87° to its shortest bond (to Ni)"}, "Sn2": {"isomer_shift_mm_per_s": 1.63, "quadrupole_splitting_mm_per_s": 0.96, "Vzz_1e21_V_per_m2": -11.5, "asymmetry": 0.23, "Vzz_axis": "along c"}}, "mean_isomer_shift_mm_per_s": 1.65}, "ground_state": {"method": "r²SCAN", "program": "dft", "energy_above_hull_meV_per_atom": 3, "magnetic_order": "none"}, "notes_on_the_results": {"notes": ["By Löwdin's projections, Sn1's valence shell holds 1.43 s and 3.06 p electrons, of which the p orbital along the axis of Vzz holds 0.98 electrons, and the two across it 1.04 each on average; Sn2's valence shell holds 1.37 s and 2.77 p electrons, of which the p orbital along the axis of Vzz holds 1.05 electrons, and the two across it 0.86 each on average. These counts move charge from anions to cations, so they compare only between sites with like neighbours, and to about 0.03 electron. In our tests an imbalance of under 0.2 electron followed the gradient poorly. In a few test crystals an s electron was worth about +3.6 mm/s of shift, and a p electron −0.4."]}, "run_times": {"this_property": ["r²SCAN single point with electric field gradients, 2 runs (10 atoms): 23 s (864 k-points) and 57 s (1,872 k-points) on 16 vCPUs (AMD EPYC).", "r²SCAN single point (10 atoms, 432 k-points): 23 s on 16 vCPUs (AMD EPYC).", "Together these used 27 vCPU-minutes."]}}